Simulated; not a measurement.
{"formula": "Sc4AsS4", "space_group": "I4/m", "property": "optical response and colour of a metal", "method": {"name": "r²SCAN", "program": "dft", "known_error": "In our tests on 21 metals, its reflectance near 633 nm missed the measured one by 4 percentage points in the median, but by 19 to 28 in copper, TiN and AuAl₂, and in an earlier test by 38 in VN."}, "notes": ["The spectrum is that of independent particles, without local fields or spin–orbit coupling. The free electrons' damping isn't calculated, but taken as 0.1 eV. The transitions between bands are smeared by 0.1 eV, and their lifetimes, which would smooth peaks and dips, are left out.", "A reflectance is a flat surface's at normal incidence, and the colour is that of its mirror reflection in daylight. They and ε are means over polarisations. The film is free-standing and has that mean ε, and the sunlight is AM1.5G. The sphere is far smaller than the wavelength, and a value for a range is a mean over photon energy. The dip is the lowest clear local minimum from 390 to 750 nm, and its place is only rough.", "The lowest plasmon is taken as the first energy at which ε₁ rises through zero with an ε₂ under 2, or under 5 if that zero is sharp. The strongest peak of energy loss can lie far higher."], "structure": {"cell": {"a": 8.352, "c": 5.219}, "sites": [["Sc", "8h", 0.1023, 0.2945, 0], ["As", "2a", 0, 0, 0], ["S", "8h", 0.1901, 0.6023, 0]], "relaxed_in": "r²SCAN", "starting_structure": "a calculated one from the Alexandria database"}, "values": {"unscreened_plasma_energy_of_free_electrons_eV": 2.92, "least_unscreened_plasma_energy_over_polarisations_eV": 2.77, "polarisation_of_plasmon_and_onset": "along c", "lowest_plasmon_eV": 1.05, "interband_onset_eV": null, "width_of_clear_window_above_plasmon_eV": 0.11, "reflectance_percent": {"450 nm": 31, "550 nm": 31, "633 nm": 28, "650 nm": 28}, "permittivity_at_633_nm": {"ε1": 6.6, "ε2": 5.2}, "dip_in_reflectance": {"wavelength_nm": 400, "reflectance_percent": 26}, "interband_ε2": {"0.5 eV": 8.2, "0.75 eV": 2.7, "1 eV": 2.3, "1.25 eV": 3.4, "1.5 eV": 5.3, "2 eV": 4.8, "3 eV": 5.3, "5 eV": 6.6}, "colour_CIELAB": {"L*": 62, "a*": -5, "b*": 1, "C*": 5}, "sunlight_absorbed_by_an_opaque_piece_percent": 67, "daylight_through_a_10_nm_film_percent": 48, "width_of_hyperbolic_range_eV": 0.0, "absorption_of_a_small_sphere_in_water_um2_per_um3": {"400 to 700 nm": 13, "700 to 1350 nm": 9.1}, "mean_interband_ε2_from_800_to_2500_nm": 3.6}, "ground_state": {"method": "r²SCAN", "program": "dft", "energy_above_hull_meV_per_atom": 73, "magnetic_order": "none"}, "notes_on_the_results": {"notes": ["The free electrons' plasma energy is 2.92 eV (2.8 across c and 3.2 along c). The plasmon is given for light polarised along c, where the crystal conducts best. With the transitions between bands, the lowest plasmon lies at 1.05 eV, where that polarisation's ε₁ rises through zero and ε₂, with the free electrons' part, is 1.5. By axis, the lowest plasmons are: none under 8 eV (a zero at 0.97 eV is too damped) across c and 1.05 eV along c.", "Up to 8 eV, the mean ε₂ of the transitions between bands has local peaks of 9.3 at 2.4 eV and 7.4 at 4.6 eV. For light polarised along c, the ε₂ of the transitions between bands is already over 1 at 0.3 eV, the lowest energy that is looked at, so no onset is given. But it falls under 1 higher up. Counting only energies below 5 eV, it stays there longest from 0.72 eV, and that stretch ends at 1.16 eV. It stays under 1 from the plasmon up to 1.16 eV, which is a clear window of 0.11 eV.", "Between 0.5 and 5 eV, a small sphere of it in water absorbs with its most prominent peak at 0.93 eV, where its cross-section for each volume is 31 μm² per μm³ and ε is −3.4 + 1.8i for the polarisation that absorbs most. By 5 eV that cross-section has risen further, to 48. The sphere's plasmon needs ε₁ near −3.5 and a small ε₂.", "From 7.88 eV to 8 eV, the highest that is looked at, ε₁ is negative for one polarisation and positive for another, and that is the widest of several such stretches. But to count as hyperbolic it has to be larger in size than ε₂ in both, and no such range is 0.05 eV wide. Within that stretch it comes nearest at 7.99 eV, where ε is −0.01 + 5.1i across c and 0.22 + 5.6i along c."]}, "run_times": {"this_property": ["r²SCAN single point with independent-particle optics (9 atoms, 320 k-points, 73 empty bands): 57 min on 4 vCPUs (AMD EPYC)."]}}